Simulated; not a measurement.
{"material": "amorphous Ta₀.₆Sc₀.₄O₂.₁ on monolayer MoS₂", "family": "amorphous insulators on monolayer channels", "design": {"channel": "MoS2", "host": "Ta", "guest": "Sc", "share": 0.4, "nitrogen": 0}, "what": "one periodic stack of amorphous Ta₀.₆Sc₀.₄O₂.₁ and monolayer MoS₂, with two interfaces", "formula": "Mo12Sc14Ta22H8O80S24", "method": "A stack is periodic, with one perfect trigonal prismatic sheet of 12 formula units between the two faces of a film of the insulator. The film was melted and quenched alone by the learned potential PET-MAD, with every mass set to 25 u, and four hydrogens on each face, which extra anions balance (two H₂O in an oxide). Restraints kept it within 21 Å, the anions apart, and each hydrogen on an anion near its face. That potential, with D3's dispersion, laid the sheet on the film and set the stack's height. Then r²SCAN+rVV10 relaxed its atoms for up to about eight steps at Γ, and r²SCAN at one other k-point lined up the sheet and the film's middle by the potentials at their atoms. The insulator's edges are medians over 6 cells of the glass alone, which PET-MAD quenched and r²SCAN relaxed. They are from PBE0 with 1/ε∞ of exact exchange, in one snapshot of PET-MAD's zero-point and 300 K vibrations. The sheet is cut from the 2H crystal, as r²SCAN+rVV10 relaxes that. Its edges are the free sheet's in HSE06, each moved as spin–orbit coupling moves r²SCAN's. The code is our DFT code, but for the crystal, the spin–orbit shifts and the glass's ε∞, which are VASP's.", "check_against_measurements": {"summary": "This method failed its check, against 20 barriers for holes by photoemission on MoS₂ and WS₂ of one or more layers. A change of insulator was 1.31 eV off (root mean square), where 0.5 was allowed and predicting no change gives 1.28. The values were 1.0 eV off, and the worst, one each of TiO₂ and ZnO, 2.5 eV. Three changes of channel on silica were 0.95 eV off, against 0.57. Six conduction edges by internal photoemission were from 0.4 eV too low to 1.4 eV too high. These figures are from before hydrogen was tethered to the anions in the melt. The channel's gap, which the barrier for electrons subtracts, is unchecked, as are the density, the permittivity and the bonds.", "properties": {}}, "caveats": ["The barriers rest on the dipoles of the film's faces, which the potential and the assumed amount of hydrogen set, and the standard errors leave that out. The potential feels no long-range field, and nothing keeps a film unpolarised. So a stack's barriers are for the film's middle, between faces whose own can differ by 2 eV. An insulator that is grown on a sheet may meet it quite differently, and its screening of the sheet's gap isn't included.", "A stack has a gap if r²SCAN gives it over 0.3 eV at its one k-point. The others are averaged in, and the mean is unsound if they are the majority.", "By our own rule, a cell is partly crystallised if its cations' strongest Bragg peak is over half a perfect crystal's. Glassy ones have 0.15 to 0.4 of it, and some lie between.", "The hybrid's gaps of these glasses can miss those of real films by about 2 eV either way. Silica's is 9.9 eV against a measured 8.9 (Afanas'ev and Stesmans, 2000).", "The quick quench leaves defects in some films, such as molecules of water, or silicon with under four anions."], "this_stack": {"electron_barrier_ev": 1.61, "hole_barrier_ev": 2.187, "r2scan_gap_at_one_k_point_ev": 2.105}, "mean_of_all_stacks": {"electron_barrier_ev": 1.823, "hole_barrier_ev": 1.975, "percent_with_a_gap": 100.0}, "partly_crystallised": false, "strongest_bragg_peak_of_the_cations": 0.373, "closest_pair_across_without_hydrogen": {"atoms": "S–O", "angstrom": 2.87}, "hydrogens_on_no_anion": 0, "oxygens_with_two_or_more_hydrogens": 1, "quench_ps": 15.0, "structure_from_learned_potential": {"lattice_angstrom": [[11.0, 0.0, 0.0], [-5.5, 9.526, 0.0], [0.0, 0.0, 23.105]], "sites_fractional": [["Mo", 0.1413, 0.6528, 0.0675], ["S", 0.8085, 0.3174, 0.9993], ["S", 0.8051, 0.3166, 0.1333], ["Mo", 0.3078, 0.9846, 0.0661], ["S", 0.9755, 0.6516, 0.9993], ["S", 0.9728, 0.6512, 0.1341], ["Mo", 0.1403, 0.1496, 0.0658], ["S", 0.8087, 0.8185, 0.9987], ["S", 0.8075, 0.817, 0.1334], ["Mo", 0.3092, 0.4852, 0.0663], ["S", 0.9748, 0.1514, 0.9995], ["S", 0.9743, 0.1497, 0.1338], ["Mo", 0.473, 0.8165, 0.067], ["S", 0.1413, 0.4861, 0.0009], ["S", 0.142, 0.4847, 0.134], ["Mo", 0.4749, 0.3174, 0.0646], ["S", 0.141, 0.9838, 0.9987], ["S", 0.1412, 0.9846, 0.1333], ["Mo", 0.6412, 0.6514, 0.0655], ["S", 0.3067, 0.3178, 0.9982], ["S", 0.308, 0.3168, 0.1314], ["Mo", 0.808, 0.9838, 0.0664], ["S", 0.4742, 0.6517, 0.9988], ["S", 0.4758, 0.6511, 0.1337], ["Mo", 0.6398, 0.1502, 0.0659], ["S", 0.3073, 0.8172, 0.9995], ["S", 0.3082, 0.8198, 0.1343], ["Mo", 0.8074, 0.4844, 0.0661], ["S", 0.4741, 0.1497, 0.9979], ["S", 0.4744, 0.1517, 0.1328], ["Mo", 0.9745, 0.8179, 0.0663], ["S", 0.6424, 0.4855, 0.9978], ["S", 0.64, 0.4849, 0.1322], ["Mo", 0.9738, 0.3164, 0.0672], ["S", 0.6386, 0.9816, 0.0002], ["S", 0.6409, 0.9846, 0.1338], ["O", 0.7934, 0.9171, 0.3071], ["Sc", 0.2454, 0.6686, 0.6386], ["O", 0.1727, 0.6496, 0.5552], ["O", 0.7198, 0.7523, 0.5911], ["Ta", 0.5816, 0.1695, 0.3802], ["O", 0.4738, 0.4331, 0.5555], ["O", 0.463, 0.9043, 0.5274], ["O", 0.1066, 0.146, 0.6012], ["O", 0.2813, 0.4279, 0.2525], ["Ta", 0.5833, 0.2205, 0.8098], ["O", 0.7025, 0.4402, 0.2516], ["O", 0.601, 0.2603, 0.4667], ["Sc", 0.3791, 0.3467, 0.7681], ["O", 0.4462, 0.2333, 0.3611], ["O", 0.7384, 0.4328, 0.6427], ["Ta", 0.7492, 0.2654, 0.6027], ["O", 0.3219, 0.7192, 0.833], ["O", 0.0222, 0.2226, 0.2721], ["Sc", 0.0763, 0.5322, 0.4101], ["O", 0.7444, 0.1376, 0.7704], ["O", 0.4403, 0.2966, 0.2491], ["O", 0.7165, 0.9901, 0.6195], ["O", 0.743, 0.2885, 0.8598], ["O", 0.8971, 0.3336, 0.667], ["Ta", 0.0745, 0.096, 0.7508], ["O", 0.0609, 0.9556, 0.3229], ["Sc", 0.7908, 0.7401, 0.6738], ["O", 0.9527, 0.4129, 0.2473], ["Ta", 0.3345, 0.8, 0.3408], ["O", 0.1865, 0.0321, 0.6836], ["O", 0.7041, 0.841, 0.7117], ["O", 0.2016, 0.8449, 0.7761], ["O", 0.2316, 0.1495, 0.7924], ["O", 0.939, 0.1078, 0.3968], ["O", 0.3889, 0.0361, 0.4426], ["O", 0.9154, 0.3593, 0.4543], ["O", 0.6766, 0.1378, 0.5367], ["O", 0.0649, 0.6244, 0.6865], ["O", 0.7717, 0.9434, 0.5031], ["O", 0.014, 0.9056, 0.5344], ["O", 0.2944, 0.7057, 0.4119], ["Sc", 0.1594, 0.2845, 0.4284], ["O", 0.0219, 0.1833, 0.4931], ["O", 0.9785, 0.8959, 0.7461], ["O", 0.4872, 0.6741, 0.5147], ["O", 0.4277, 0.2844, 0.6788], ["Ta", 0.5521, 0.4088, 0.6243], ["O", 0.7981, 0.0857, 0.888], ["Ta", 0.8752, 0.4684, 0.717], ["O", 0.6983, 0.3558, 0.752], ["O", 0.4435, 0.0018, 0.3333], ["Sc", 0.3234, 0.7034, 0.4984], ["O", 0.5143, 0.5757, 0.3066], ["O", 0.729, 0.3911, 0.382], ["O", 0.2594, 0.8657, 0.6572], ["O", 0.1996, 0.2156, 0.3481], ["Sc", 0.4918, 0.683, 0.7064], ["Ta", 0.8791, 0.2359, 0.8348], ["O", 0.9003, 0.841, 0.4187], ["O", 0.1163, 0.4035, 0.361], ["O", 0.6597, 0.076, 0.4191], ["Sc", 0.9736, 0.7445, 0.3658], ["O", 0.1874, 0.8371, 0.3592], ["O", 0.7913, 0.6658, 0.326], ["Ta", 0.1151, 0.4296, 0.2817], ["Sc", 0.4128, 0.0839, 0.6672], ["O", 0.2466, 0.6451, 0.2887], ["Ta", 0.5201, 0.5366, 0.4788], ["O", 0.9137, 0.2415, 0.5765], ["Ta", 0.7884, 0.4457, 0.4649], ["O", 0.9824, 0.5597, 0.3373], ["Ta", 0.7074, 0.0178, 0.7031], ["O", 0.6937, 0.5432, 0.4861], ["O", 0.1594, 0.0843, 0.4441], ["O", 0.2868, 0.6021, 0.7195], ["O", 0.4479, 0.0843, 0.7517], ["O", 0.1724, 0.28, 0.7065], ["O", 0.534, 0.8263, 0.335], ["O", 0.4929, 0.0285, 0.8521], ["O", 0.3088, 0.0413, 0.5653], ["Sc", 0.8176, 0.1441, 0.4754], ["O", 0.5862, 0.5674, 0.6676], ["Ta", 0.9765, 0.0677, 0.3225], ["O", 0.0445, 0.3896, 0.8753], ["Ta", 0.8099, 0.4099, 0.2998], ["Ta", 0.0881, 0.8105, 0.7091], ["O", 0.955, 0.614, 0.4422], ["O", 0.6093, 0.6758, 0.4177], ["O", 0.4935, 0.3143, 0.8287], ["Sc", 0.2547, 0.0562, 0.3745], ["O", 0.6221, 0.1235, 0.664], ["Ta", 0.1321, 0.9892, 0.599], ["O", 0.5477, 0.2333, 0.586], ["Ta", 0.6645, 0.7256, 0.3408], ["Sc", 0.0491, 0.439, 0.5378], ["O", 0.8383, 0.4242, 0.5456], ["Ta", 0.4769, 0.0831, 0.5146], ["Ta", 0.9686, 0.9841, 0.4718], ["O", 0.9727, 0.43, 0.7765], ["O", 0.876, 0.6452, 0.7258], ["O", 0.9904, 0.1588, 0.8064], ["O", 0.9871, 0.8182, 0.6363], ["Ta", 0.6295, 0.8419, 0.5668], ["Ta", 0.3902, 0.8926, 0.7967], ["O", 0.5102, 0.5657, 0.7729], ["O", 0.9138, 0.1024, 0.6954], ["O", 0.161, 0.4427, 0.6148], ["Sc", 0.393, 0.3656, 0.327], ["O", 0.7046, 0.2119, 0.3129], ["O", 0.4615, 0.7444, 0.6242], ["O", 0.1873, 0.483, 0.4749], ["O", 0.2691, 0.4103, 0.8214], ["O", 0.5137, 0.8826, 0.7404], ["O", 0.3832, 0.4088, 0.429], ["Sc", 0.1924, 0.5339, 0.7957], ["Ta", 0.048, 0.2614, 0.6421], ["H", 0.4023, 0.3136, 0.2142], ["H", 0.6014, 0.9259, 0.3325], ["H", 0.548, 0.3502, 0.2453], ["H", 0.3644, 0.5205, 0.2495], ["H", 0.7105, 0.0612, 0.9067], ["H", 0.5087, 0.5907, 0.8128], ["H", 0.2099, 0.3421, 0.8498], ["H", 0.0325, 0.4334, 0.9093]]}, "structure_after_r2scan": {"lattice_angstrom": [[11.0, 0.0, 0.0], [-5.5, 9.526, 0.0], [0.0, 0.0, 23.105]], "sites_fractional": [["Mo", 0.1246, 0.6662, 0.0672], ["S", 0.7931, 0.3325, 0.9991], ["S", 0.7897, 0.3312, 0.1341], ["Mo", 0.2917, 0.9986, 0.0662], ["S", 0.9584, 0.6655, 0.9992], ["S", 0.9568, 0.6647, 0.1347], ["Mo", 0.1246, 0.1647, 0.0667], ["S", 0.7927, 0.8335, 0.9986], ["S", 0.7905, 0.831, 0.134], ["Mo", 0.2926, 0.4993, 0.0661], ["S", 0.9595, 0.1664, 0.0001], ["S", 0.9579, 0.1643, 0.135], ["Mo", 0.457, 0.8312, 0.0666], ["S", 0.1242, 0.4989, 0.0002], ["S", 0.1269, 0.4994, 0.1344], ["Mo", 0.4586, 0.3319, 0.0648], ["S", 0.1244, 0.9983, 0.9989], ["S", 0.1251, 0.9984, 0.1344], ["Mo", 0.6247, 0.6659, 0.0654], ["S", 0.2902, 0.3313, 0.9981], ["S", 0.2924, 0.3323, 0.1324], ["Mo", 0.7919, 0.9988, 0.0668], ["S", 0.4577, 0.6658, 0.9982], ["S", 0.4588, 0.6652, 0.134], ["Mo", 0.625, 0.1657, 0.066], ["S", 0.2905, 0.8313, 0.9989], ["S", 0.2917, 0.8329, 0.1345], ["Mo", 0.7914, 0.4985, 0.0664], ["S", 0.4583, 0.1644, 0.9978], ["S", 0.459, 0.1659, 0.133], ["Mo", 0.9579, 0.8317, 0.0667], ["S", 0.626, 0.4993, 0.9977], ["S", 0.6235, 0.4995, 0.1324], ["Mo", 0.9579, 0.3316, 0.0677], ["S", 0.6239, 0.9976, 0.9996], ["S", 0.6243, 0.9987, 0.1341], ["O", 0.8082, 0.9072, 0.3037], ["Sc", 0.2555, 0.6557, 0.6429], ["O", 0.1799, 0.6505, 0.5608], ["O", 0.744, 0.7682, 0.5917], ["Ta", 0.595, 0.1833, 0.3787], ["O", 0.4607, 0.4222, 0.5576], ["O", 0.4664, 0.9029, 0.5269], ["O", 0.0884, 0.125, 0.5991], ["O", 0.2743, 0.4448, 0.2609], ["Ta", 0.5848, 0.2073, 0.81], ["O", 0.6892, 0.4337, 0.2443], ["O", 0.6088, 0.2611, 0.4645], ["Sc", 0.3834, 0.3314, 0.7669], ["O", 0.4549, 0.2401, 0.3573], ["O", 0.738, 0.4193, 0.6449], ["Ta", 0.7491, 0.2571, 0.6007], ["O", 0.3132, 0.7084, 0.8259], ["O", 0.0157, 0.2378, 0.2791], ["Sc", 0.0892, 0.5356, 0.4163], ["O", 0.7406, 0.1275, 0.7711], ["O", 0.4269, 0.303, 0.2479], ["O", 0.7152, 0.9917, 0.618], ["O", 0.7421, 0.2716, 0.8614], ["O", 0.8988, 0.3253, 0.6639], ["Ta", 0.0716, 0.0886, 0.7475], ["O", 0.0742, 0.959, 0.3196], ["Sc", 0.8084, 0.7443, 0.6737], ["O", 0.9498, 0.4321, 0.2464], ["Ta", 0.3585, 0.808, 0.3487], ["O", 0.1948, 0.018, 0.6759], ["O", 0.7097, 0.8383, 0.7095], ["O", 0.1904, 0.8444, 0.7801], ["O", 0.2291, 0.1344, 0.7878], ["O", 0.939, 0.1003, 0.3935], ["O", 0.393, 0.0404, 0.4419], ["O", 0.9211, 0.3636, 0.4576], ["O", 0.6778, 0.1337, 0.5337], ["O", 0.0751, 0.6123, 0.6907], ["O", 0.7733, 0.94, 0.4997], ["O", 0.0109, 0.8931, 0.5267], ["O", 0.2982, 0.7103, 0.4202], ["Sc", 0.1641, 0.281, 0.428], ["O", 0.0217, 0.1695, 0.4894], ["O", 0.9769, 0.8898, 0.7337], ["O", 0.5061, 0.6756, 0.5105], ["O", 0.4337, 0.2835, 0.679], ["Ta", 0.5543, 0.4038, 0.623], ["O", 0.8072, 0.0775, 0.8885], ["Ta", 0.8746, 0.4584, 0.7158], ["O", 0.703, 0.3513, 0.7549], ["O", 0.4615, 0.0071, 0.3346], ["Sc", 0.3317, 0.6968, 0.5045], ["O", 0.5407, 0.5842, 0.3041], ["O", 0.7367, 0.408, 0.3842], ["O", 0.2845, 0.8519, 0.6709], ["O", 0.2019, 0.2154, 0.3457], ["Sc", 0.5053, 0.6729, 0.7056], ["Ta", 0.8808, 0.2265, 0.8348], ["O", 0.8852, 0.8327, 0.4075], ["O", 0.1289, 0.4074, 0.3682], ["O", 0.6727, 0.083, 0.4143], ["Sc", 0.9946, 0.7516, 0.3652], ["O", 0.2039, 0.842, 0.3619], ["O", 0.8133, 0.6425, 0.3215], ["Ta", 0.1045, 0.4461, 0.2903], ["Sc", 0.4109, 0.0755, 0.6653], ["O", 0.2698, 0.6625, 0.2954], ["Ta", 0.5236, 0.5247, 0.4807], ["O", 0.9155, 0.2353, 0.5721], ["Ta", 0.7953, 0.4506, 0.4658], ["O", 0.0115, 0.5521, 0.3379], ["Ta", 0.7013, 0.0102, 0.7029], ["O", 0.6957, 0.5322, 0.5006], ["O", 0.154, 0.0677, 0.4379], ["O", 0.2995, 0.5819, 0.7182], ["O", 0.4486, 0.0792, 0.7501], ["O", 0.1685, 0.2642, 0.7026], ["O", 0.5545, 0.8204, 0.3575], ["O", 0.4879, 0.0117, 0.8488], ["O", 0.3081, 0.0276, 0.5661], ["Sc", 0.8243, 0.1467, 0.4745], ["O", 0.6055, 0.5697, 0.6637], ["Ta", 0.987, 0.073, 0.3196], ["O", 0.0507, 0.3838, 0.871], ["Ta", 0.8086, 0.4389, 0.2973], ["Ta", 0.0992, 0.8024, 0.7076], ["O", 0.9603, 0.6191, 0.4416], ["O", 0.6236, 0.6368, 0.415], ["O", 0.4909, 0.2963, 0.8299], ["Sc", 0.2651, 0.058, 0.3689], ["O", 0.6217, 0.1209, 0.6641], ["Ta", 0.1246, 0.9758, 0.5929], ["O", 0.5498, 0.2312, 0.5832], ["Ta", 0.6927, 0.7213, 0.3416], ["Sc", 0.051, 0.444, 0.5425], ["O", 0.842, 0.4214, 0.5481], ["Ta", 0.4784, 0.0796, 0.5134], ["Ta", 0.9653, 0.9749, 0.4649], ["O", 0.9696, 0.4088, 0.774], ["O", 0.8858, 0.6389, 0.7243], ["O", 0.9862, 0.1411, 0.8049], ["O", 0.0016, 0.7998, 0.6303], ["Ta", 0.6404, 0.8414, 0.566], ["Ta", 0.3827, 0.8838, 0.7919], ["O", 0.5228, 0.5499, 0.7699], ["O", 0.909, 0.0976, 0.6946], ["O", 0.1597, 0.4324, 0.6161], ["Sc", 0.3951, 0.3753, 0.3276], ["O", 0.7163, 0.2419, 0.312], ["O", 0.4702, 0.731, 0.6207], ["O", 0.1921, 0.4804, 0.4815], ["O", 0.2741, 0.3994, 0.8176], ["O", 0.5142, 0.8721, 0.7384], ["O", 0.3814, 0.3981, 0.4309], ["Sc", 0.1906, 0.5186, 0.792], ["Ta", 0.0396, 0.2485, 0.6397], ["H", 0.3896, 0.3313, 0.2158], ["H", 0.6173, 0.9159, 0.3723], ["H", 0.5342, 0.3509, 0.2423], ["H", 0.3528, 0.5388, 0.2547], ["H", 0.7234, 0.0521, 0.911], ["H", 0.5244, 0.5771, 0.8097], ["H", 0.2141, 0.3299, 0.8455], ["H", 0.0703, 0.4081, 0.9116]]}, "definitions": "The barrier for holes is the channel's valence edge less the insulator's, and that for electrons is the insulator's conduction edge less the channel's. By our own rule, the glass's valence edge passes over one filled level for every 20 anions, which in oxides usually puts it 0.2 to 0.7 eV under the highest, and with nitrogen can put it further. Its conduction edge passes over up to as many empty levels that are spread over fewer than ten atoms.", "run_times": ["r²SCAN and HSE06 on the channel in our DFT code, 2 runs (3 to 12 atoms): 8 to 30 s each on 16 vCPUs (AMD EPYC, Intel Xeon).", "melt, quench and vibrations of the glass with PET-MAD, 6 runs (99 atoms): 2,067 to 2,148 s each on 4 vCPUs (AMD EPYC).", "r²SCAN relaxation of the glass in our DFT code, 6 runs (99 atoms): 135 to 538 s each on 16 vCPUs (AMD EPYC, Intel Xeon).", "levels of the glass in our DFT code, once with HSE06 and twice with dielectric-dependent PBE0, 6 runs (99 atoms): 218 to 419 s each on 16 vCPUs (AMD EPYC).", "melt and quench of the film with PET-MAD, 16 runs (124 atoms): 1,950 to 2,430 s each on 4 vCPUs (AMD EPYC).", "relaxation of the sheet on the film with PET-MAD and D3, 16 runs (160 atoms): 234 to 647 s each on 4 vCPUs (AMD EPYC, Intel Xeon).", "r²SCAN+rVV10 relaxation of the stack in our DFT code, 16 runs (160 atoms): 65 to 120 s each on 16 vCPUs (AMD EPYC, Intel Xeon)."]}